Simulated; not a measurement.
{"material": "amorphous SiO₂/largely crystalline HfO₂ with an oxide layer of 50% Ga and 50% Zr", "family": "dipole layers between amorphous silica and largely crystalline hafnia", "design": {"dopant": "Zr", "codopant": "Ga", "share": 50}, "added_cations_1e14_per_cm2": {"Ga": 3.63, "Zr": 3.63}, "method": "Learned potentials made this structure. NEP89 quenched the two films, and PET-MAD relaxed them, and then, with every mass set to 25 u, melted the middle of the stack at 5000 K, held it at 3200 K for 4.5 ps, cooled it to 1400 K in 9 ps and then to 100 K, and relaxed it. r²SCAN at 500 eV (PAW, Γ point, dipole correction) then relaxed it for up to 12 steps, towards 0.12 eV/Å. Atoms tagged 0 stayed where the potentials put them, and those tagged 2 moved as one body. The undoped stacks' and crystalline oxides' values were calculated beforehand in the DFT code, with the same PAW files. A threshold shift is the vacuum step of a blank, which is the same stack with a layer of HfO₂, less this stack's.", "check_against_measurements": "This method missed its check: for six elements, differences between mean shifts were 0.32 V off, where 0.25 was allowed and predicting no change gives 0.44. That supports a large change's direction, and not its size. The other quantities are unchecked. No measured shift was compared for Ga. No measured shift was compared for Zr.", "limits": "There is no silicon channel, gate metal or fixed charge, and the layer was put at the interface by hand. The potentials have no explicit long-range electrostatics. PET-MAD's energies favour large dipoles more than r²SCAN's do, so it probably exaggerates differences between layers. The slab's free faces can set its gap. The melt's height is fixed by an assumed volume for each oxide, which the added thickness mostly repeats.", "note": "This is one small glass. Its step scatters from glass to glass by 0.6 to 1.2 V, depending on the layer, so only the mean of many is a prediction. A state's shares are as the DFT code divides it among the atoms, and another division would give other shares.", "zero_of_the_shifts": "The blank only adds HfO₂ to HfO₂, which should shift nothing, yet its vacuum step lies 0.26 ± 0.05 V from that of the stack with no layer, for an unknown cause. So the zero of these shifts is unsure by about that much, and those from the blank were mostly more negative than the measured ones.", "threshold_shift_of_all_cells_V": {"mean": 0.006, "standard_error": 0.062, "cells": 125, "mean_from_the_stack_with_no_layer": 0.278}, "r2SCAN": {"vacuum_step_hafnia_less_silica_eV": -0.527, "slab_gap_eV": 3.535, "highest_filled_state_shares": {"Si": 0.0, "O": 0.94, "Hf": 0.05, "Ga": 0.0, "Zr": 0.0}, "lowest_empty_state_shares": {"Si": 0.02, "O": 0.33, "Hf": 0.03, "Ga": 0.01, "Zr": 0.61}, "threshold_shift_V": -0.714, "largest_force_left_eV_per_angstrom": 0.088, "dopants": {"Ga": {"effective_coordination_number": 3.95, "oxygen_bond_angstrom": 1.849, "share_of_its_oxygens_on_Si": 0.31, "share_of_its_oxygens_on_Hf": 0.54}, "Zr": {"effective_coordination_number": 5.49, "oxygen_bond_angstrom": 2.1, "share_of_its_oxygens_on_Si": 0.64, "share_of_its_oxygens_on_Hf": 0.5}}, "Si_O_Si_bridges": 41, "oxygens_on_one_Si": 14, "O_O_bonds": 0}, "structure_from_the_learned_potentials": {"cell_angstrom": [10.5, 10.5, 28.0], "elements": "Si Si O O O O Si Si O Si Si Si O O Si O O O O O Si Si Si O Si Si O O Si Si O Si O O O O O Si Si O O O O O O O O O O O Si O Si O O O Si O O O Si O O O O O O O O Si Si O O O O O Hf Hf Hf O O O Hf O O O O O Hf O Hf O Hf O O O O Hf O O Hf O Hf Hf Hf O O Hf Hf O Hf O O O O O Hf O O O O O Hf Hf Hf O Hf O Hf O O O O O O Hf O O O O O Hf O Hf Ga O O Ga O O Ga Zr O O Ga O Zr Zr O O O Zr O O O O", "tags": "1110111010001000001010101001111100010000111001100100101001011110011001011121111112121222212121211222122211121122221211122121211222111122222211211111111111111111111111", "positions_angstrom": [[1.867, 10.497, 12.16], [8.093, 1.072, 8.998], [2.274, 5.824, 9.389], [2.651, 1.291, 7.018], [4.115, 7.958, 13.706], [6.771, 9.39, 12.429], [4.273, 7.461, 12.111], [8.625, 1.405, 5.908], [8.297, 7.072, 12.35], [2.862, 2.906, 6.948], [1.826, 6.92, 8.301], [10.411, 3.842, 5.859], [3.252, 6.183, 12.137], [6.499, 3.457, 7.182], [7.624, 4.631, 7.226], [4.256, 3.054, 6.027], [7.015, 5.874, 6.402], [8.949, 10.359, 5.486], [5.822, 7.024, 11.921], [7.37, 8.236, 5.36], [9.512, 0.403, 11.719], [3.783, 0.12, 7.055], [2.361, 4.244, 9.648], [3.461, 9.398, 6.024], [7.112, 8.033, 11.648], [7.291, 8.768, 8.566], [8.755, 1.414, 7.552], [7.605, 9.768, 15.347], [10.306, 4.87, 10.848], [7.582, 3.892, 10.008], [8.571, 1.121, 12.853], [3.343, 4.575, 12.399], [2.096, 7.242, 5.155], [6.136, 8.044, 7.676], [7.091, 1.838, 5.422], [2.394, 4.09, 13.602], [9.135, 4.276, 6.771], [0.604, 6.722, 5.642], [6.324, 7.329, 6.213], [3.176, 3.6, 8.407], [2.874, 0.718, 13.181], [9.505, 9.281, 11.775], [7.324, 2.389, 9.5], [7.843, 4.937, 8.79], [9.776, 2.42, 5.277], [7.394, 8.102, 10.046], [1.747, 8.324, 9.18], [1.421, 3.504, 6.442], [3.222, 7.095, 7.478], [8.922, 4.033, 10.905], [3.409, 7.758, 6.0], [8.639, 8.682, 7.607], [6.139, 3.487, 12.473], [4.869, 7.239, 5.491], [3.904, 8.396, 10.826], [10.0, 7.893, 5.377], [8.78, 8.806, 5.959], [2.407, 10.478, 10.635], [7.026, 10.352, 8.814], [6.312, 4.142, 10.99], [3.308, 0.59, 14.751], [4.79, 4.194, 13.093], [0.808, 3.885, 9.998], [5.224, 0.85, 6.831], [3.758, 9.966, 8.516], [0.192, 5.204, 12.407], [3.205, 3.858, 10.975], [0.204, 5.249, 5.022], [0.657, 6.54, 7.26], [2.984, 9.258, 9.752], [5.748, 2.313, 6.31], [9.167, 0.763, 10.17], [3.61, 0.48, 17.668], [9.017, 6.076, 19.256], [7.955, 2.48, 22.973], [9.01, 2.379, 18.359], [0.451, 4.958, 14.453], [4.863, 4.247, 18.809], [5.024, 7.591, 18.896], [3.794, 2.489, 19.15], [2.862, 4.06, 17.21], [2.705, 5.984, 22.966], [10.004, 7.742, 18.818], [10.396, 2.482, 22.916], [0.339, 4.851, 17.026], [7.957, 5.978, 22.968], [2.698, 9.483, 22.97], [10.35, 7.735, 20.959], [9.101, 7.731, 22.545], [9.079, 5.572, 14.888], [6.514, 9.479, 21.445], [3.456, 8.751, 18.947], [9.102, 0.728, 22.548], [1.036, 6.024, 19.261], [7.628, 4.226, 21.156], [4.738, 5.599, 15.491], [0.935, 9.476, 19.309], [3.848, 0.731, 22.546], [5.101, 0.73, 20.961], [7.63, 0.727, 21.16], [2.407, 2.142, 17.727], [5.101, 7.729, 20.959], [3.849, 7.732, 22.543], [3.851, 4.232, 22.547], [10.187, 0.791, 18.876], [3.286, 7.77, 16.391], [0.511, 0.865, 12.105], [1.265, 5.984, 21.44], [7.412, 9.356, 17.24], [6.134, 5.867, 19.329], [6.515, 5.978, 21.444], [7.629, 7.731, 21.158], [5.101, 4.23, 20.962], [10.352, 0.731, 20.96], [0.993, 0.663, 17.365], [10.398, 5.983, 22.913], [2.025, 6.043, 17.464], [6.587, 0.745, 17.451], [6.33, 2.575, 19.27], [2.379, 7.735, 21.151], [2.38, 0.734, 21.154], [6.17, 9.448, 19.278], [6.514, 2.477, 21.446], [7.274, 2.682, 17.173], [1.262, 9.484, 21.44], [1.008, 2.513, 19.231], [5.178, 0.828, 18.89], [10.393, 9.484, 22.915], [1.265, 2.483, 21.442], [2.704, 2.483, 22.971], [0.448, 7.174, 13.979], [5.828, 8.075, 17.068], [8.604, 7.643, 17.236], [2.122, 5.795, 15.345], [5.14, 9.479, 22.913], [9.102, 4.228, 22.543], [5.146, 2.479, 22.919], [5.147, 5.983, 22.919], [7.95, 9.48, 22.978], [2.38, 4.233, 21.156], [3.043, 1.992, 15.564], [9.851, 4.414, 18.712], [10.351, 4.229, 20.957], [2.236, 9.392, 17.591], [8.109, 6.131, 16.391], [6.056, 1.938, 12.724], [6.892, 6.82, 15.024], [5.108, 7.35, 15.513], [7.537, 2.059, 15.255], [1.634, 8.911, 12.603], [8.696, 2.652, 13.977], [10.438, 7.559, 12.045], [8.964, 9.701, 18.573], [3.754, 5.979, 18.568], [7.732, 5.914, 13.679], [10.333, 3.11, 14.425], [2.201, 7.937, 14.607], [6.691, 0.301, 13.913], [0.896, 7.804, 17.241], [8.113, 4.547, 17.305], [10.274, 6.424, 10.35], [3.692, 4.078, 15.345], [5.434, 3.517, 16.97], [7.438, 4.096, 13.32], [2.323, 9.883, 15.346], [4.869, 0.184, 14.767]]}, "structure_after_r2SCAN": {"cell_angstrom": [10.5, 10.5, 28.0], "elements": "Si Si O O O O Si Si O Si Si Si O O Si O O O O O Si Si Si O Si Si O O Si Si O Si O O O O O Si Si O O O O O O O O O O O Si O Si O O O Si O O O Si O O O O O O O O Si Si O O O O O Hf Hf Hf O O O Hf O O O O O Hf O Hf O Hf O O O O Hf O O Hf O Hf Hf Hf O O Hf Hf O Hf O O O O O Hf O O O O O Hf Hf Hf O Hf O Hf O O O O O O Hf O O O O O Hf O Hf Ga O O Ga O O Ga Zr O O Ga O Zr Zr O O O Zr O O O O", "tags": "1110111010001000001010101001111100010000111001100100101001011110011001011121111112121222212121211222122211121122221211122121211222111122222211211111111111111111111111", "positions_angstrom": [[1.794, 10.508, 12.086], [8.09, 1.072, 8.986], [2.275, 5.823, 9.377], [2.651, 1.291, 7.018], [4.033, 7.96, 13.675], [6.671, 9.415, 12.289], [4.204, 7.505, 12.069], [8.625, 1.405, 5.908], [8.244, 7.077, 12.232], [2.862, 2.906, 6.948], [1.826, 6.92, 8.301], [10.411, 3.842, 5.859], [3.176, 6.239, 12.046], [6.499, 3.457, 7.182], [7.624, 4.631, 7.226], [4.256, 3.054, 6.027], [7.015, 5.874, 6.402], [8.949, 10.359, 5.486], [5.741, 7.042, 11.854], [7.37, 8.236, 5.36], [9.467, 0.396, 11.638], [3.783, 0.12, 7.055], [2.357, 4.246, 9.637], [3.461, 9.398, 6.024], [7.042, 8.036, 11.584], [7.291, 8.768, 8.566], [8.755, 1.414, 7.552], [7.606, 9.79, 15.065], [10.29, 4.872, 10.803], [7.57, 3.889, 9.993], [8.449, 1.168, 12.651], [3.299, 4.645, 12.345], [2.096, 7.242, 5.155], [6.136, 8.044, 7.676], [7.091, 1.838, 5.422], [2.379, 4.121, 13.526], [9.135, 4.276, 6.771], [0.604, 6.722, 5.642], [6.324, 7.329, 6.213], [3.176, 3.6, 8.407], [2.87, 0.746, 13.009], [9.435, 9.284, 11.698], [7.316, 2.379, 9.506], [7.843, 4.937, 8.79], [9.776, 2.42, 5.277], [7.377, 8.06, 10.0], [1.719, 8.327, 9.149], [1.421, 3.504, 6.442], [3.222, 7.095, 7.478], [8.911, 4.019, 10.887], [3.409, 7.758, 6.0], [8.639, 8.682, 7.607], [6.06, 3.535, 12.381], [4.869, 7.239, 5.491], [3.847, 8.48, 10.821], [10.0, 7.893, 5.377], [8.78, 8.806, 5.959], [2.255, 10.503, 10.535], [7.026, 10.352, 8.814], [6.263, 4.193, 10.905], [3.255, 0.674, 14.594], [4.79, 4.375, 13.058], [0.808, 3.878, 9.976], [5.224, 0.85, 6.831], [3.758, 9.966, 8.516], [0.172, 5.253, 12.34], [3.232, 3.881, 10.945], [0.204, 5.249, 5.022], [0.657, 6.54, 7.26], [2.925, 9.29, 9.724], [5.748, 2.313, 6.31], [9.232, 0.758, 10.073], [3.495, 0.613, 17.171], [8.936, 6.075, 18.872], [7.862, 2.509, 22.6], [8.911, 2.367, 18.066], [0.406, 4.958, 14.435], [4.736, 4.293, 18.476], [4.881, 7.666, 18.526], [3.684, 2.475, 18.825], [2.871, 4.165, 17.04], [2.612, 6.014, 22.593], [9.925, 7.751, 18.446], [10.304, 2.512, 22.542], [0.348, 4.824, 16.666], [7.864, 6.008, 22.595], [2.606, 9.513, 22.597], [10.258, 7.764, 20.586], [9.009, 7.761, 22.172], [9.009, 5.556, 14.732], [6.422, 9.509, 21.072], [3.64, 9.276, 18.749], [9.01, 0.758, 22.174], [0.901, 6.078, 18.888], [7.535, 4.255, 20.783], [4.654, 5.728, 15.838], [0.891, 9.472, 18.967], [3.756, 0.76, 22.172], [5.008, 0.759, 20.588], [7.537, 0.756, 20.786], [2.301, 2.242, 17.409], [5.009, 7.758, 20.586], [3.756, 7.762, 22.169], [3.758, 4.261, 22.174], [10.1, 0.824, 18.536], [3.226, 7.87, 16.406], [0.432, 0.863, 12.124], [1.172, 6.014, 21.066], [7.363, 9.39, 16.955], [6.02, 5.93, 18.901], [6.422, 6.008, 21.071], [7.536, 7.76, 20.784], [5.008, 4.259, 20.589], [10.26, 0.76, 20.587], [0.922, 0.718, 17.065], [10.305, 6.013, 22.54], [2.033, 6.118, 17.21], [6.429, 0.719, 17.152], [6.193, 2.606, 18.908], [2.286, 7.764, 20.778], [2.287, 0.763, 20.781], [6.211, 9.414, 18.948], [6.421, 2.506, 21.072], [7.151, 2.632, 16.957], [1.17, 9.513, 21.067], [0.88, 2.6, 18.886], [4.96, 0.691, 18.534], [10.3, 9.513, 22.542], [1.173, 2.512, 21.069], [2.611, 2.513, 22.598], [0.297, 7.216, 13.9], [5.756, 8.195, 16.742], [8.504, 7.645, 16.916], [2.15, 5.94, 15.106], [5.047, 9.509, 22.54], [9.009, 4.257, 22.17], [5.053, 2.509, 22.546], [5.055, 6.013, 22.546], [7.858, 9.509, 22.605], [2.287, 4.262, 20.783], [2.945, 2.136, 15.286], [9.777, 4.409, 18.37], [10.259, 4.258, 20.584], [2.206, 9.51, 17.369], [7.939, 6.104, 16.189], [5.856, 2.0, 12.597], [6.742, 6.704, 14.775], [5.044, 7.388, 15.257], [7.482, 2.028, 15.037], [1.575, 8.919, 12.536], [8.675, 2.649, 13.812], [10.376, 7.559, 11.958], [8.945, 9.72, 18.224], [3.562, 6.086, 18.53], [7.717, 5.866, 13.493], [10.305, 3.108, 14.257], [1.994, 7.998, 14.57], [6.604, 0.361, 13.748], [0.833, 7.876, 16.849], [8.018, 4.495, 17.037], [10.237, 6.407, 10.256], [3.821, 4.142, 15.204], [5.312, 3.428, 16.595], [7.4, 4.056, 13.197], [2.257, 9.961, 15.153], [4.806, 0.242, 14.637]]}, "run_times": ["melt and quench of 2 cells with the learned potential PET-MAD, 64 runs (166 atoms): 2,154 to 4,766 s each on 4 vCPUs (AMD EPYC, Intel Xeon).", "r²SCAN relaxation, 128 runs (166 atoms): 99 to 749 s each on 16 vCPUs (AMD EPYC, Intel Xeon).", "HSE06 single point, 4 runs (166 atoms): 464 to 892 s each on 16 vCPUs (AMD EPYC, Intel Xeon)."]}